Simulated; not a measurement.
{"formula": "Sc(ClO4)2(OH)·H2O", "space_group": "P2_1/c", "property": "refractive index and optical absorption", "method": {"name": "r²SCAN+rVV10 by independent particles, moved to HSE06's gap, without excitons, local fields, phonons or spin–orbit coupling", "program": "dft", "known_error": "In our tests on 54 crystals with direct gaps over 1.2 eV, it missed the refractive index measured below the gap by 3% on average, while Abbe numbers were about a quarter too high, and absorption near the edge was often only half the measured."}, "notes": ["Local fields would lower the index and the absorption most for light polarised perpendicular to its layers. In our tests on four layered semiconductors, that index less the one within the layers was 0.2 to 0.6 too high, so a large birefringence may be half the real one, and a small one many times too small or of the wrong sign.", "The onsets share the error of HSE06's gap. In our tests on 19 crystals other than halides to which it gave over 6 eV, HSE06 missed the measured gap, mostly an edge of absorption, by 0.65 eV on average, and was usually too narrow.", "Coordinates of k are in the reciprocal axes of the conventional cell.", "The remaining notes are on the crystal's structure and ground state.", "The gap in r²SCAN+rVV10 is typically 20 to 30% too narrow, by our tests."], "caution": "The crystal's structure or ground state is in some doubt; see the notes after the results.", "values": {"refractive_index_at_long_wavelengths": 1.62, "electronic_permittivity": 2.63, "refractive_index_at_589_nm": 1.64, "birefringence_at_long_wavelengths": 0.007, "birefringence_at_589_nm": 0.008, "abbe_number": 63, "onset_of_direct_absorption_at_1_per_μm_eV": 6.57, "onset_above_band_gap_eV": 0.01, "onset_of_direct_absorption_at_10_per_μm_eV": 6.8, "direct_absorption_at_589_nm_per_μm": 0, "efficiency_of_an_ideal_solar_cell_0.5_μm_thick_by_direct_absorption_percent": 0.0}, "structure": {"cell": {"a": 8.76, "b": 7.126, "c": 14.208, "beta": 124.21}, "sites": [["Sc", "4e", 0.217, 0.0291, 0.0837], ["H", "4e", 0.0217, 0.7757, 0.5796], ["H", "4e", 0.2813, 0.5748, 0.4178], ["H", "4e", 0.2979, 0.743, -0.0138], ["Cl", "4e", 0.1285, 0.1284, 0.7175], ["Cl", "4e", 0.5011, 0.0979, 0.6391], ["O", "4e", 0.0126, 0.6513, 0.5487], ["O", "4e", 0.0321, 0.2092, 0.7613], ["O", "4e", 0.0065, 0.0358, 0.6106], ["O", "4e", 0.2237, 0.217, 0.1989], ["O", "4e", 0.2869, 0.6214, 0.4846], ["O", "4e", 0.273, 0.0036, 0.7985], ["O", "4e", 0.3656, 0.5461, 0.1009], ["O", "4e", 0.3634, 0.56, 0.8835], ["O", "4e", 0.4093, 0.224, 0.0835], ["O", "4e", 0.4103, 0.6267, 0.7379]], "relaxed_in": "r²SCAN+rVV10", "starting_structure": "a calculated one from the Materials Project"}, "ground_state": {"method": "r²SCAN+rVV10", "program": "dft", "energy_above_hull_meV_per_atom": 70, "magnetic_order": "none"}, "notes_on_the_results": {"notes": ["Every transition is moved up by 1.51 eV, which makes the least direct gap 6.57 eV, as in HSE06. That is also its band gap, to within 0.02 eV.", "The transition across r²SCAN+rVV10's least direct gap, at the zone-boundary point k = (0, 0.5, 0), is forbidden or nearly so: its Kane energy 2|p|²/m is under 0.01 eV. The first transition at that point whose mean Kane energy is 1 eV or more lies 0.71 eV higher.", "The polarisations' onsets lie close together: their spread, from where one reaches 1 per μm to where all do, is 0.04 eV.", "Up to 14 eV, the mean ε₂, smoothed by 0.1 eV, has 5 peaks, of which the lowest in energy and the most prominent are 1.2 at 7.3 eV, 1.2 at 8.0 eV, 4.3 at 10.5 eV and 3.3 at 13.0 eV.", "The remaining notes are on the crystal's structure and ground state.", "The crystal's relaxation moved far from the starting structure."]}, "run_times": {"this_property": ["HSE06 single point with band energies (64 atoms, 8 k-points, bands at 7 k-points): 34 s on 32 vCPUs (AMD EPYC).", "r²SCAN+rVV10 single point with independent-particle optics (64 atoms, 24 k-points, 364 bands, k·p interpolation between the k-points): 69 s on 16 vCPUs (AMD EPYC).", "r²SCAN+rVV10 single point with independent-particle optics (64 atoms, 24 k-points, 1 k-point for the optics, 130 empty bands): 43 s on 16 vCPUs (AMD EPYC).", "Together these used 48 vCPU-minutes."]}}